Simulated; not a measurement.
{"formula": "K3Na2TlF9", "space_group": "P-3m1", "property": "electric field gradients and quadrupole couplings", "method": {"name": "r²SCAN", "program": "dft", "known_error": "In our tests on 74 crystals, none a known magnet or with a U, 83 quadrupole couplings lay typically 10% from the measured ones, but small ones can be far off, and in four salts with nearly degenerate d orbitals Fe's Mössbauer splittings were mostly 1.6 to 3 times too large."}, "notes": ["The gradients are for atoms at rest. Vzz is the tensor's principal value of largest size. A coupling is the size of eQVzz/h, for the isotope's tabulated quadrupole moment Q (Stone, IAEA, INDC(NDS)-0833, 2021). A site's number counts its element's sites in the structure's order.", "Spin–orbit coupling is left out, which can move the gradients at and beside Tl. In our tests it moved some heavy elements' by next to nothing, and Bi's in Bi₂Se₃ by over half.", "We haven't compared a gradient at Tl with measurement, so the known error doesn't cover it.", "The gradients are those of the magnetic state, whose order, uneven filling of the orbitals or slight distortion can give a site a gradient or an asymmetry that the structure's symmetry forbids. Where it makes a site's atoms differ, the largest is given. An NQR line leaves out the hyperfine field of that order, which would split it.", "The remaining notes are on the crystal's structure and ground state.", "Without a U, r²SCAN can turn an insulating oxide or halide with moments into a metal.", "r²SCAN can give a metal moments that are too large, or that the real one lacks, and can choose the wrong order."], "caution": "The crystal's structure or ground state is in some doubt; see the notes after the results.", "values": {"sites": {"K1": {"Vzz_1e21_V_per_m2": 0.61, "asymmetry": 0.0, "isotope": "39K", "quadrupole_coupling_size_MHz": 0.894, "highest_NQR_line_MHz": 0.447}, "K2": {"Vzz_1e21_V_per_m2": 0.1, "asymmetry": 0.0, "isotope": "39K", "quadrupole_coupling_size_MHz": 0.147, "highest_NQR_line_MHz": 0.073}, "Na": {"Vzz_1e21_V_per_m2": -0.3, "asymmetry": 0.0, "Vzz_axis": "along c", "isotope": "23Na", "quadrupole_coupling_size_MHz": 0.747, "highest_NQR_line_MHz": 0.374}, "Tl": {"Vzz_1e21_V_per_m2": -7.12, "asymmetry": 0.0}, "F1": {"Vzz_1e21_V_per_m2": 11.5, "asymmetry": 0.32}, "F2": {"Vzz_1e21_V_per_m2": 9.76, "asymmetry": 0.06}}}, "structure": {"cell": {"a": 6.015, "c": 7.804}, "sites": [["K", "1a", 0, 0, 0], ["K", "2d", "1/3", "2/3", 0.2916], ["Na", "2d", "1/3", "2/3", 0.8255], ["Tl", "1b", 0, 0, 0.5], ["F", "3e", 0.5, 0, 0], ["F", "6i", 0.1624, 0.8376, 0.6678]], "relaxed_in": "r²SCAN", "starting_structure": "a calculated one from the Alexandria database"}, "ground_state": {"method": "r²SCAN", "program": "dft", "energy_above_hull_meV_per_atom": 68, "magnetic_order": "ferromagnetic", "kind_of_order_is_decided_in_this_method": false}, "notes_on_the_results": {"notes": ["At K1, K2, Tl, F1 and F2, a coarser mesh of k-points may change the gradient by up to a quarter, or by 0.04 × 10²¹ V/m² where it is small.", "The remaining notes are on the crystal's structure and ground state.", "The magnetic order is undecided, since the lowest states are too close to rank with confidence.", "The ground state's Fermi level lies about 0.1 eV below a gap of about 4.6 eV, with 1 hole between them for every 15 atoms."]}, "run_times": {"this_property": ["r²SCAN single point with electric field gradients, 2 runs (15 atoms, spin-polarised): 44 s (448 k-points) and 57 s (864 k-points) on 16 vCPUs (Intel Xeon)."]}}